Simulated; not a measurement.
{"formula": "FeIr2Ge4", "space_group": "C2/m", "property": "magnetic ground state among collinear orders", "method": {"name": "r²SCAN", "program": "dft", "known_error": "On metals of V to Ni other than oxides and halides in our tests, it told rightly whether a magnet has a net moment or is an antiferromagnet in 82 of 96, made strong magnets' net moments 14% too large on average, and gave moments to 13 of 22 that have no magnetic order. Its competing phases and elements may have used any of our builds. Put on one zero, their energies agreed within 0.13 meV per atom in nine of ten, but about one magnetic run in fifty ended in another state."}, "notes": ["The moments are spins alone, and a site's is that within a sphere whose radius is about 0.4 of its atom's shortest bond.", "The values with spin–orbit coupling rest on a further run, with no atom moved and the spins started along c. All the others leave it out.", "r²SCAN puts the magnetic metals Cr, Fe and Co too low in energy beside many of their compounds, so one that has been made can seem unstable, most of all where that element is among its competing phases.", "Plain r²SCAN's moments in the antiferromagnetic metals that we tested were about right where the measured ones are large, but 1 to 2 μB too high where those are about 2 μB or less. Plain r²SCAN also gives moments, small or large, to many metals that have no magnetic order."], "caution": "Some of these results are doubtful; see the notes after them.", "values": {"magnetic_order": "antiferromagnetic", "kind_of_order_is_decided_in_this_method": true, "net_moment_μB_per_formula_unit": 0.0, "site_moments_μB": {"Fe": [2.3, -2.3], "Ir": [0.08, -0.08]}, "with_spin_orbit": {"sizes_of_spin_moments_μB": {"Fe": 2.3}}, "without_it_on_the_same_k_points": {"sizes_of_spin_moments_μB": {"Fe": 2.3}}, "list_of_orders": [{"order": "the ground state's order (spins opposed in none of the Fe–Fe pairs at 3.65 Å and 2/3 at 6.16 Å)", "energy_meV_per_magnetic_atom": -47}, {"order": "spins opposed in all of the Fe–Fe pairs at 3.65 Å and 1/3 at 6.16 Å", "energy_meV_per_magnetic_atom": -41}, {"order": "spins opposed in all of the Fe–Fe pairs at 3.65 Å and 2/3 at 6.16 Å", "energy_meV_per_magnetic_atom": -41}, {"order": "spins opposed in half of the Fe–Fe pairs at 3.65 Å and half at 6.16 Å", "energy_meV_per_magnetic_atom": -34}, {"order": "parallel spins", "energy_meV_per_magnetic_atom": 0}]}, "structure": {"cell": {"a": 11.752, "b": 3.648, "c": 6.171, "beta": 116.18}, "sites": [["Fe", "2a", 0, 0, 0], ["Ir", "4i", 0.2482, 0, 0.2989], ["Ge", "4i", 0.1569, 0, 0.8386], ["Ge", "4i", 0.4089, 0, 0.7098]], "relaxed_in": "r²SCAN", "starting_structure": "a calculated one from the Alexandria database"}, "ground_state": {"method": "r²SCAN", "program": "dft", "energy_above_hull_meV_per_atom": 110}, "notes_on_the_results": {"notes": ["By their coarse meshes of k-points, the list's energies can be several meV off.", "The crystal's relaxation moved far from the starting structure.", "Spins are parallel out to 3.65 Å, and opposed in all of the Fe–Fe pairs at 6.15 Å and in none at 6.17 Å. The spins form alternating (100) layers, 5.3 Å apart.", "This is the lowest state found from 25 collinear starts. The list's distances and energies, per Fe, are from rougher runs with fewer k-points, on one structure close to the final one. With the two compared states relaxed and with the full k-points, this state lies 44 meV per Fe below parallel spins. The list leaves out further states, from −9.3 up."]}}